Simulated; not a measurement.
{"formula": "CaFe2Si2", "space_group": "I4/mmm", "property": "core-level binding energy in X-ray photoemission", "of": {"line": "Si 2p3/2"}, "method": {"name": "HSE06 without the valence electrons' spin–orbit coupling, with a core electron lifted to the Fermi level on one atom in a supercell of 60 atoms, and the valence electrons relaxed (ΔSCF)", "program": "dft", "known_error": "In our tests without moments, this calculation in HSE06 missed 25 measured lines of B to Ti by 0.45 eV on average, mostly on the low side."}, "notes": ["The spins were started in the crystal's antiferromagnetic order.", "The energies are the calculation's own, with no measured line to set their scale. In the supercell, the DFT code's search for a lower state of the electrons was off. Satellites, vibrations and surfaces are left out.", "The remaining notes are on the crystal's structure and ground state.", "r²SCAN puts the magnetic metals Cr, Fe and Co too low in energy beside many of their compounds, so one that has been made can seem unstable, most of all where that element is among its competing phases.", "r²SCAN can give a metal moments that are too large, or that the real one lacks, and can choose the wrong order."], "caution": "The crystal's structure or ground state is in some doubt; see the notes after the results.", "values": {"binding_energy_from_the_fermi_level_eV": 98.39, "counted_from": "the Fermi level"}, "structure": {"cell": {"a": 3.896, "c": 10.415}, "sites": [["Ca", "2a", 0, 0, 0], ["Fe", "4d", 0, 0.5, 0.25], ["Si", "4e", 0, 0, 0.3796]], "relaxed_in": "r²SCAN", "starting_structure": "a calculated one from the Materials Project"}, "ground_state": {"method": "r²SCAN", "program": "dft", "energy_above_hull_meV_per_atom": 33, "magnetic_order": "antiferromagnetic"}, "notes_on_the_results": {"notes": ["The same calculation in plain r²SCAN gives 100.09 eV. Part of that difference is the core's own, and alike in all of the element's crystals.", "The remaining notes are on the crystal's structure and ground state.", "In its magnetic order, a distortion strains the crystal by up to 1.4% and shifts atoms by up to 0.08 Å, which is averaged out in the structure that is given."]}, "run_times": {"this_property": ["HSE06 single point (10 atoms, 180 k-points, spin-polarised): 62 s on 16 vCPUs (AMD EPYC).", "HSE06 ΔSCF core-level binding energy from a ground state and a core-hole run (60 atoms, 30 k-points, spin-polarised): 5.1 h on 32 vCPUs (Intel Xeon).", "r²SCAN single point (10 atoms, 180 k-points, spin-polarised): 17 s on 4 vCPUs (AMD EPYC).", "r²SCAN ΔSCF core-level binding energy from a ground state and a core-hole run (60 atoms, 30 k-points, spin-polarised): 15 min on 16 vCPUs (AMD EPYC).", "Together these used 166 vCPU-hours."]}}